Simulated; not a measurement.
{"formula": "Rb2PuO2Br4", "space_group": "C2/m", "property": "orbital make-up of the electronic states", "method": {"name": "r²SCAN+U (U = 1 eV on Pu), with Löwdin's projections of the states", "program": "dft", "known_error": "We haven't tested it with a U on an f shell, and without a U another choice of orbitals often changes a share by 10 to 60% of itself, and typically moves a centre by 0.1 eV, or by 0.3 for an early metal's d and 0.7 for a metal's p."}, "notes": ["The DFT code projects the states on free atoms' orbitals, made orthogonal by Löwdin's method, and our own script averages over energy, so counts and shares are approximate.", "A shell's centre is the mean energy of the middle 80% of its filled states, over all its element's atoms, and its marks are the means around their 10% and 90% points. Its count includes its share of the bonds, so a formally empty shell has one too.", "What a shell has below the lowest energy that is counted, as in the 2s bands of N, O and F, is left out, so its count can be short.", "Energies are from the valence-band top, and states are counted down to −12 eV, or −17 for Rb 4p. A shell may have gaps between its marks, so its centre is a mean and needn't be a level. Weight in a distant band can pull a mark far out, and the centre too.", "The U lowers the filled states of the shell that it acts on and raises the empty ones, so these figures depend on its size.", "In reality the 5f states of Pu are much changed by spin–orbit coupling and by correlation, which are left out, so their figures are only a rough guide.", "The shares of the highest filled and the lowest empty state are means over any states that are degenerate with them. Those within 0.3 eV can differ, since a flatter band nearby can outweigh that state.", "The rest of the states lies in shells that aren't named, such as most elements' outer s, or in no orbital, as between the atoms. Most metals' empty p shells aren't projected on, so their neighbours' counts and shares take in part of that weight.", "The d shell of Pu is wide enough to take in part of the neighbours' states, so its weight in the filled states can be too high.", "These states are calculated without spin–orbit coupling, which would split Br 4p and Rb 4p.", "The remaining notes are on the crystal's structure and ground state.", "r²SCAN+U can choose the wrong magnetic order, or give one to a crystal that really has none."], "caution": "The crystal's structure or ground state is in some doubt; see the notes after the results.", "values": {"filled_shells": {"Rb 4p": {"electrons_per_atom": 6.0, "centre_eV": -9.11, "lower_mark_eV": -9.2, "upper_mark_eV": -9.1}, "Pu 6d": {"electrons_per_atom": 1.7, "centre_eV": -3.09, "lower_mark_eV": -4.1, "upper_mark_eV": -1.3}, "Pu 5f": {"electrons_per_atom": 4.9, "centre_eV": -2.3, "lower_mark_eV": -3.5, "upper_mark_eV": -0.7}, "O 2p": {"electrons_per_atom": 4.1, "centre_eV": -3.69, "lower_mark_eV": -4.0, "upper_mark_eV": -2.5}, "Br 4p": {"electrons_per_atom": 5.5, "centre_eV": -0.93, "lower_mark_eV": -1.9, "upper_mark_eV": -0.3}}, "shares_within_0.3_eV_of_the_valence_band_top_percent": {"Br 4p": 94, "Pu 5f": 3, "O 2p": 2, "the rest": 1}, "shares_within_0.3_eV_of_the_conduction_band_bottom_percent": {"Pu 5f": 90, "Br 4p": 9, "the rest": 1}, "shares_of_the_highest_filled_state_percent": {"Br 4p": 89, "Pu 5f": 10, "the rest": 1}, "shares_of_the_lowest_empty_state_percent": {"Pu 5f": 92, "Br 4p": 7, "the rest": 1}, "other_spins_edge_below_the_valence_band_top_eV": 0.12, "other_spins_edge_above_the_conduction_band_bottom_eV": 0.33, "top_and_bottom_have_opposite_spins": false}, "structure": {"cell": {"a": 12.071, "b": 7.982, "c": 5.908, "beta": 89.77}, "sites": [["Rb", "4i", 0.3527, 0, 0.2638], ["Pu", "2a", 0, 0, 0], ["O", "4i", 0.1027, 0, 0.795], ["Br", "8j", 0.1143, 0.2565, 0.238]], "relaxed_in": "r²SCAN+U (U = 1 eV on Pu)", "starting_structure": "a calculated one, made by putting other elements into a structure from the Materials Project or the Crystallography Open Database and relaxing it with the learned potential PET-OMat"}, "ground_state": {"method": "r²SCAN+U", "program": "dft", "energy_above_hull_meV_per_atom": 103, "magnetic_order": "ferromagnetic", "kind_of_order_is_decided_in_this_method": false}, "notes_on_the_results": {"notes": ["The highest energy at which Rb 4p holds most of the states is −9.02 eV, and the next band begins 4.90 eV above that.", "The remaining notes are on the crystal's structure and ground state.", "The ground state's moments on plutonium are the spins alone, without the orbital moments that spin–orbit coupling brings. The real moments on plutonium, and their order, may be quite different, or they may vanish.", "The magnetic order is undecided, since the lowest states are too close to rank with confidence.", "The gap depends on the order: in r²SCAN+U and on the same k-points, another state, with opposed spins and no net moment, has a gap that is 0.07 eV wider.", "The electrons with a U may settle in several states, and this is the lowest that a search found in this cell."]}, "run_times": {"this_property": ["r²SCAN+U single point with density of states (9 atoms, 80 k-points, 810-point k-mesh for the density of states, spin-polarised): 65 s on 16 vCPUs (Intel Xeon)."]}}